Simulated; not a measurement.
{"formula": "Sn6NbOF15", "space_group": "Cc", "property": "electric field gradients and quadrupole couplings", "method": {"name": "r²SCAN", "program": "dft", "known_error": "In our tests on 74 crystals, 83 quadrupole couplings of various elements lay typically 10% from the measured ones, and within 25% four times in five, though small ones can be far off."}, "notes": ["The gradients are for atoms at rest. Vzz is the tensor's principal value of largest size. A coupling is the size of eQVzz/h, for the isotope's tabulated quadrupole moment Q (Stone, IAEA, INDC(NDS)-0833, 2021). A site's number counts its element's sites in the structure's order.", "Spin–orbit coupling is left out, which can move the gradients at and beside Sn. In our tests it moved some heavy elements' by next to nothing, and Bi's in Bi₂Se₃ by over half.", "The remaining notes are on the crystal's structure and ground state.", "In a wide-gap oxide of Ti, V, Nb, Ta, Mo or W, the gap in r²SCAN is typically 0 to 15% below the measured edge of absorption, by our tests."], "caution": "Some of these results are doubtful; see the notes after them.", "structure": {"cell": {"a": 18.795, "b": 7.967, "c": 10.868, "beta": 91.12}, "sites": [["Sn", "4a", 0, 0.0778, 0], ["Sn", "4a", 0.0581, 0.4108, 0.3463], ["Sn", "4a", 0.1311, 0.1836, 0.7263], ["Sn", "4a", 0.2818, 0.1812, 0.4031], ["Sn", "4a", 0.3546, 0.4113, 0.7801], ["Sn", "4a", 0.4128, 0.0785, 0.1279], ["Nb", "4a", 0.2019, 0.3295, 0.0522], ["O", "4a", 0.15, 0.3383, 0.9139], ["F", "4a", 0.0415, 0.3489, 0.7579], ["F", "4a", 0.0558, 0.1318, 0.5724], ["F", "4a", 0.0721, 0.0242, 0.8363], ["F", "4a", 0.1474, 0.4978, 0.6356], ["F", "4a", 0.1473, 0.163, 0.1378], ["F", "4a", 0.265, 0.3364, 0.2154], ["F", "4a", 0.2674, 0.1579, 0.0006], ["F", "4a", 0.2704, 0.499, 0.5068], ["F", "4a", 0.34, 0.0224, 0.2929], ["F", "4a", 0.3572, 0.1324, 0.5544], ["F", "4a", 0.3699, 0.3478, 0.3677], ["F", "4a", 0.4235, 0.495, 0.1529], ["F", "4a", 0.4452, 0.3796, 0.9035], ["F", "4a", 0.4666, 0.1217, 0.7246], ["F", "4a", 0.4902, -0.004, 0.9764]], "relaxed_in": "r²SCAN", "starting_structure": "a calculated one from the Materials Project"}, "values": {"sites": {"Sn1": {"Vzz_1e21_V_per_m2": -18.6, "asymmetry": 0.14}, "Sn2": {"Vzz_1e21_V_per_m2": -22.8, "asymmetry": 0.33}, "Sn3": {"Vzz_1e21_V_per_m2": -20.6, "asymmetry": 0.21}, "Sn4": {"Vzz_1e21_V_per_m2": -22.4, "asymmetry": 0.19}, "Sn5": {"Vzz_1e21_V_per_m2": -24.1, "asymmetry": 0.35}, "Sn6": {"Vzz_1e21_V_per_m2": -18.1, "asymmetry": 0.13}, "Nb": {"Vzz_1e21_V_per_m2": -5.78, "asymmetry": 0.18, "Vzz_axis": "towards a neighbouring O", "isotope": "93Nb", "quadrupole_coupling_size_MHz": 44.7, "highest_NQR_line_MHz": 7.43}, "O": {"Vzz_1e21_V_per_m2": -2.77, "asymmetry": 0.84, "isotope": "17O", "quadrupole_coupling_size_MHz": 1.71, "highest_NQR_line_MHz": 0.465}, "F1": {"Vzz_1e21_V_per_m2": 7.76, "asymmetry": 0.79}, "F2": {"Vzz_1e21_V_per_m2": 9.36, "asymmetry": 0.45}, "F3": {"Vzz_1e21_V_per_m2": 8.77, "asymmetry": 0.22}, "F4": {"Vzz_1e21_V_per_m2": 5.02, "asymmetry": 0.6}, "F5": {"Vzz_1e21_V_per_m2": 4.51, "asymmetry": 0.39}, "F6": {"Vzz_1e21_V_per_m2": 4.58, "asymmetry": 0.78}, "F7": {"Vzz_1e21_V_per_m2": 4.41, "asymmetry": 0.41}, "F8": {"Vzz_1e21_V_per_m2": 4.84, "asymmetry": 0.62}, "F9": {"Vzz_1e21_V_per_m2": 8.8, "asymmetry": 0.24}, "F10": {"Vzz_1e21_V_per_m2": 9.36, "asymmetry": 0.46}, "F11": {"Vzz_1e21_V_per_m2": 7.99, "asymmetry": 0.76}, "F12": {"Vzz_1e21_V_per_m2": 9.81, "asymmetry": 0.14}, "F13": {"Vzz_1e21_V_per_m2": 8.7, "asymmetry": 0.51}, "F14": {"Vzz_1e21_V_per_m2": 8.5, "asymmetry": 0.53}, "F15": {"Vzz_1e21_V_per_m2": 9.69, "asymmetry": 0.13}}}, "ground_state": {"method": "r²SCAN", "program": "dft", "energy_above_hull_meV_per_atom": 0, "magnetic_order": "none"}, "notes_on_the_results": {"notes": ["By Löwdin's projections, Nb's d orbitals hold 2.82 electrons, and dxy + dx²−y² − (dxz + dyz)/2 − dz² is −0.25, with z along the axis of Vzz. These counts move charge from anions to cations, so they compare only between sites with like neighbours, and to about 0.03 electron. A positive imbalance makes Vzz more positive, but uneven p orbitals, which aren't counted, often outweigh it.", "Where the asymmetry is near 1, Vzz's sign and axis say little."]}, "run_times": {"this_property": ["r²SCAN single point with electric field gradients (46 atoms, 50 k-points): 41 s on 16 vCPUs (AMD EPYC).", "r²SCAN single point (46 atoms, 50 k-points): 59 s on 16 vCPUs (AMD EPYC).", "Together these used 27 vCPU-minutes."]}}